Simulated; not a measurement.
{"formula": "CsSrGaF6", "space_group": "P312", "property": "orbital make-up of the electronic states", "method": {"name": "r²SCAN, with Löwdin's projections of the states", "program": "our DFT code", "known_error": "In our tests on 61 crystals, our DFT code and VASP agreed within 0.05 eV on a centre and 1 point on a share nine times in ten, but another choice of orbitals often changes a share by 10 to 60% of itself, and typically moves a centre by 0.1 eV, or by 0.3 for an early metal's d and 0.7 for a metal's p."}, "notes": ["Our DFT code projects the states on free atoms' orbitals, made orthogonal by Löwdin's method, and our own script averages over energy, so counts and shares are approximate.", "A shell's centre is the mean energy of the middle 80% of its filled states, over all its element's atoms, and its marks are the means around their 10% and 90% points. Its count includes its share of the bonds, so a formally empty shell has one too.", "What a shell has below the lowest energy that is counted, as in the 2s bands of N, O and F, is left out, so its count can be short.", "Energies are from the valence-band top, and states are counted down to −12 eV, or −17 for Cs 5p and Ga 4s. A shell may have gaps between its marks, so its centre is a mean and needn't be a level. Weight in a distant band can pull a mark far out, and the centre too.", "The shares of the highest filled and the lowest empty state are means over any states that are degenerate with them. Those within 0.3 eV can differ, since a flatter band nearby can outweigh that state.", "The empty d shell of Sr is projected on for the shares, and not for the counts.", "The empty d shell of Cs isn't projected on, so the other atoms' shares take in part of that weight.", "The d shell of Sr is wide enough to take in part of the neighbours' states, so its weight in the filled states can be too high.", "These states are calculated without spin–orbit coupling, which would split Cs 5p.", "The remaining notes are on the crystal's structure and ground state.", "The gap of a halide in r²SCAN is typically 25 to 35% too narrow, by our tests."], "caution": "Some of these results are doubtful; see the notes after them.", "structure": {"cell": {"a": 5.936, "c": 6.143}, "sites": [["Cs", "1a", 0, 0, 0], ["Sr", "1d", "1/3", "2/3", 0.5], ["Ga", "1f", "2/3", "1/3", 0.5], ["F", "6l", 0.4112, 0.0622, 0.6769]], "relaxed_in": "r²SCAN", "starting_structure": "a calculated one from the Alexandria database"}, "values": {"filled_shells": {"Cs 5p": {"electrons_per_atom": 6.0, "centre_eV": -4.06, "lower_mark_eV": -4.4, "upper_mark_eV": -3.0}, "Ga 4s": {"electrons_per_atom": 0.4, "centre_eV": -4.27, "lower_mark_eV": -4.6, "upper_mark_eV": -3.7}, "Ga 4p": {"electrons_per_atom": 0.5, "centre_eV": -2.37, "lower_mark_eV": -2.5, "upper_mark_eV": -1.9}, "F 2p": {"electrons_per_atom": 5.7, "centre_eV": -0.96, "lower_mark_eV": -2.8, "upper_mark_eV": -0.2}}, "shares_within_0.3_eV_of_the_valence_band_top_percent": {"F 2p": 97, "Sr 4d": 1, "the rest": 2}, "shares_within_0.3_eV_of_the_conduction_band_bottom_percent": {"Ga 4s": 9, "Sr 4d": 8, "F 2p": 3, "the rest": 80}, "shares_of_the_highest_filled_state_percent": {"F 2p": 95, "the rest": 5}, "shares_of_the_lowest_empty_state_percent": {"Ga 4s": 9, "Sr 4d": 7, "F 2p": 2, "the rest": 82}}, "ground_state": {"method": "r²SCAN", "program": "our DFT code", "energy_above_hull_meV_per_atom": 67, "magnetic_order": "none"}, "notes_on_the_results": {"notes": ["The highest energy at which Cs 5p holds most of the states is −3.54 eV, and the next band begins 1.00 eV above that.", "The rest of the states lies in shells that aren't named, such as most elements' outer s, or in no orbital, as between the atoms. At the conduction-band bottom it is so large that the named shells are a poor description. Most metals' empty p shells aren't projected on, so their neighbours' counts and shares take in part of that weight."]}, "run_times": {"this_property": ["Our DFT code, r²SCAN single point with density of states, 2 runs (9 atoms, 100 k-points, 1,089-point k-mesh for the density of states): 20 to 23 s each on 16 vCPUs (Intel Xeon).", "Of these, the runs added for the analysis of the shells (methods run: r²SCAN) used 5.3 vCPU-minutes.", "Of these, the runs added for the analysis of the band edges (methods run: r²SCAN) used 6.1 vCPU-minutes.", "A calculation may also rest on runs that weren't added for it."]}}